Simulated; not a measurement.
{"property": "cleavage", "host": "Pd2Al3", "host_structure": "D5₁₃", "plane": "(1 0 -1 0)", "series": ["The cleavage of D5₁₃ Pd2Al3", "The cleavage of D5₁₃ crystals on (1 0 -1 0)"], "definition": "The work of separation is the energy to part the crystal at a cut, per unit area, and so is the sum of the two new faces' energies. The rigid one moves the two sides apart with no atom relaxed, and the traction is its slope with the opening. The cut is the one with the lowest relaxed work that was found in the plane's own cell, and the lowest work also counts any wider cell that was searched. Griffith's toughness is the stress intensity at which a sharp mode-I crack on this plane releases the lowest work, by anisotropic elasticity in plane strain. It is given as a range over the directions of the crack's front. It leaves out lattice trapping and plastic flow, so a ductile metal's real toughness is far higher. The z axis is the plane's normal, so a slab's upper face is (1 0 -1 0).", "method": "r²SCAN in VASP 6.6.1 (a patched build), on 25 atoms that are 18.2 Å thick, in a cell of 4.21 × 5.16 Å, with about 12.5 Å of vacuum once they're apart. The learned potential PET-MAD ranked 13 cuts of the plane's own cell, and searched the lowest for other forms, in 172 relaxations from shakes and bursts of heat. It searched 3 doubled cells likewise, for reconstructions and stepped cuts, in 1376 more. r²SCAN then relaxed the starts that are listed, and every value and structure here is DFT's. No atom was added or removed, and a reconstruction of a longer period would be missed. Proposed forms in which a layer peels off were left out, since in a metastable crystal they begin another phase. So were clean faces on which the search's heat or hard shakes had put an atom on another element's site, or sunk one metal below another, which takes diffusion. The slab's middle, with 5 of its atoms, was held as in the crystal. The rest was relaxed on 32 k-points, and the energy is on 64 k-points, with Methfessel–Paxton smearing of 0.2 eV and, where its faces differ, a dipole correction. A relaxation had that only if the slab has a gap and its two vacuum levels differ by over 1 eV. The closed cell has the same points in the plane, and its cut was opened by lengthening its third vector, with fewer points along that as it opens, which can move the curve's tail by up to 3% of the work. All values are from plane waves to 600 eV and the PAW datasets Pd_sv_GW and Al. Stresses were corrected for the basis's Pulay stress. Moments, parallel on each face, were tried on any d elements among the atoms that lose bonds. A magnetic state is given if it's over 4 meV lower, so where moments are just setting in, a traction can be too high by a few per cent of the peak. PBEsol, RPBE and r²SCAN+rVV10 repeated the key energies, and the traction at r²SCAN's peak, as single points on its structures, strained to their own lattices, but for r²SCAN+rVV10, which is on r²SCAN's. The other functionals had the starting moments of r²SCAN's magnetic states, and tried no others. Bader's charges are from critic2. Neighbours are listed out to 3.08 Å, or to 1.22 times the nearest one's distance if that is more, and gaps are those on the k-mesh. There is no spin–orbit coupling, zero-point motion or temperature.", "known_errors": "The main method missed its check against published measurements, most of them taken from abstracts or at second hand: Griffith's toughness was off by 64% (1.3 MPa√m) at the median of 12 measured planes of metallic crystals, and too low in 9, as plastic flow adds to the real one, and the order was right in 60% of the pairs whose measurements differ by over 30%. The plane of lowest toughness was one that is seen to cleave most readily in 36 of 47 crystals. In a sample of planes, a finer k-mesh or a thicker slab moved the work by under 1%, but by 3% where a face reconstructs deeply. Single points in a second code, our DFT code, on the same structures gave most works within 2%, and all within about 4%. With dispersion a slab still attracts its images: twice the vacuum raised such functionals' works by up to 0.013 J/m², which is 3% of a layered crystal's. A harder search of the wider cells was then added wherever a wider form competes, except in metallic elements, but such a plane may have a still lower one. The traction is that of the cut of the lowest rigid work, and on the learned potential another cut's peak is over 10% lower in 4% of planes.", "rigid_work_of_separation_J_per_m2": {"r2SCAN": 3.4, "PBEsol": 3.47, "RPBE": 2.74, "r2SCAN+rVV10": 3.81}, "relaxed_work_of_separation_J_per_m2": {"r2SCAN": 3.12, "PBEsol": 3.23, "RPBE": 2.51, "r2SCAN+rVV10": 3.52}, "relaxed_work_of_separation_in_a_wider_cell_J_per_m2": {"r2SCAN": 3.06, "PBEsol": 3.19, "RPBE": 2.39, "r2SCAN+rVV10": 3.48}, "agreement_on_the_lowest_work": "The methods span 1.09 J/m², or 36% of their mean size.", "peak_traction_GPa": {"r2SCAN": 20.5, "PBEsol": 20.4, "RPBE": 17.1, "r2SCAN+rVV10": 21.3}, "agreement_on_the_traction": "The methods span 4.2 GPa, or 21% of their mean size.", "opening_at_the_peak_r2SCAN_ang": 0.6, "Griffith_toughness_r2SCAN_MPa_sqrt_m": [0.78, 0.8], "stiffness_along_the_normal_r2SCAN_GPa": 238, "cut": {"bonds_broken_in_the_cell": "3 Pd–Al of 2.56 Å, 2 Pd–Al of 2.64 Å, 1 Al–Al of 2.86 Å, 1 Pd–Pd of 2.92 Å, 3 Al–Al of 3.04 Å", "outermost_atoms": "1 Al on the upper face and 1 Pd + 1 Al on the lower", "gap_between_its_atomic_planes_ang": 1.22, "bonds_broken_per_nm2": 46.0, "rigid_work_per_broken_bond_r2SCAN_eV": 0.46}, "perfect_crystal_r2SCAN": {"space_group": "P-3m1 (164)", "conventional_cell_to_which_the_indices_refer": {"a_ang": 4.214, "c_ang": 5.16, "gamma": 120.0}, "atoms": [{"element": "Pd", "neighbours_ang": "1 Al at 2.521, 3 Al at 2.565, 4 Al at 2.638, 3 Pd at 2.924", "bader_charge_e": -2.62}, {"element": "Al", "neighbours_ang": "1 Pd at 2.521, 4 Pd at 2.638, 3 Al at 2.860, 3 Al at 3.043", "bader_charge_e": 1.71}, {"element": "Al", "neighbours_ang": "6 Pd at 2.565, 6 Al at 3.043", "bader_charge_e": 1.8}]}, "rigid_opening_r2SCAN": {"columns": ["opening_ang", "energy_J_per_m2", "traction_GPa"], "rows": ["0 | 0.0 | 0.06", "0.15 | 0.091 | 10.9", "0.3 | 0.305 | 16.9", "0.45 | 0.583 | 19.8", "0.6 | 0.887 | 20.5", "0.8 | 1.288 | 19.4", "1.05 | 1.742 | 16.8", "1.4 | 2.26 | 12.7", "1.9 | 2.767 | 7.74", "2.6 | 3.112 | 3.62", "3.6 | 3.322 | 1.01", "apart | 3.402 | –"]}, "starts_on_the_coarser_mesh_r2SCAN": [{"start": "the rigid cut", "work_J_per_m2": 3.12, "ended": "as the one given"}, {"start": "the rigid cut", "cut": {"bonds_broken_in_the_cell": "2 Pd–Al of 2.52 Å, 2 Pd–Al of 2.56 Å, 4 Pd–Al of 2.64 Å, 4 Al–Al of 2.86 Å, 2 Pd–Pd of 2.92 Å, 4 Al–Al of 3.04 Å", "outermost_atoms": "1 Al on both faces", "shape": "the sides interlock by 1.22 Å"}, "work_J_per_m2": 3.81}, {"start": "the rigid cut", "cut": {"bonds_broken_in_the_cell": "6 Pd–Al of 2.56 Å, 4 Pd–Al of 2.64 Å, 2 Al–Al of 2.86 Å, 2 Pd–Pd of 2.92 Å, 6 Al–Al of 3.04 Å", "outermost_atoms": "1 Al on the upper face and 1 Pd + 1 Al on the lower", "shape": "the sides interlock by 1.22 Å"}, "work_J_per_m2": 5.87}, {"start": "the potential's lowest", "cut": {"bonds_broken_in_the_cell": "2 Pd–Al of 2.52 Å, 2 Pd–Al of 2.56 Å, 4 Pd–Al of 2.64 Å, 4 Al–Al of 2.86 Å, 2 Pd–Pd of 2.92 Å, 4 Al–Al of 3.04 Å", "outermost_atoms": "1 Al on both faces", "shape": "the sides interlock by 1.22 Å"}, "work_J_per_m2": 3.77}, {"start": "the potential's lowest", "cut": {"bonds_broken_in_the_cell": "6 Pd–Al of 2.56 Å, 4 Pd–Al of 2.64 Å, 2 Al–Al of 2.86 Å, 2 Pd–Pd of 2.92 Å, 6 Al–Al of 3.04 Å", "outermost_atoms": "1 Al on the upper face and 1 Pd + 1 Al on the lower", "shape": "the sides interlock by 1.22 Å"}, "work_J_per_m2": 3.86}, {"start": "a shake of the best", "work_J_per_m2": 3.12}, {"start": "the potential's lowest", "cells": 2, "work_J_per_m2": 3.06, "ended": "as the one given"}, {"start": "the potential's lowest", "cells": 2, "work_J_per_m2": 3.2}], "relaxed_slab_r2SCAN": {"work_function_eV": {"upper_face": 3.98, "lower_face": 4.31}, "outermost_atoms_of_the_upper_face": [{"element": "Al", "depth_ang": 0.0, "moved_outwards_ang": -0.07, "moved_sideways_ang": 0.35, "neighbours_ang": "2 Pd at 2.398, 1 Pd at 2.638, 1 Al at 2.831", "bader_charge_e": 1.27}, {"element": "Pd", "depth_ang": 1.08, "moved_outwards_ang": 0.07, "moved_sideways_ang": 0.07, "neighbours_ang": "2 Al at 2.398, 1 Al at 2.531, 1 Al at 2.577, 1 Al at 2.642, 2 Al at 2.720, 2 Pd at 2.928", "bader_charge_e": -2.75}, {"element": "Al", "depth_ang": 1.26, "moved_outwards_ang": -0.11, "moved_sideways_ang": 0.07, "neighbours_ang": "1 Pd at 2.531, 2 Pd at 2.598, 1 Pd at 2.642, 2 Al at 2.819, 1 Al at 2.984", "bader_charge_e": 1.5}, {"element": "Pd", "depth_ang": 2.35, "moved_outwards_ang": 0.01, "moved_sideways_ang": 0.03, "neighbours_ang": "1 Al at 2.513, 2 Al at 2.571, 2 Al at 2.598, 2 Al at 2.640, 1 Al at 2.649, 2 Pd at 2.928, 1 Pd at 2.958", "bader_charge_e": -2.56}, {"element": "Al", "depth_ang": 2.43, "moved_outwards_ang": -0.07, "moved_sideways_ang": 0.02, "neighbours_ang": "1 Pd at 2.513, 1 Pd at 2.578, 1 Pd at 2.649, 2 Pd at 2.720, 3 Al at 2.822, 1 Al at 2.831, 2 Al at 2.984", "bader_charge_e": 1.68}], "outermost_atoms_of_the_lower_face": [{"element": "Pd", "depth_ang": 0.0, "moved_outwards_ang": -0.17, "moved_sideways_ang": 0.0, "neighbours_ang": "1 Al at 2.430, 3 Al at 2.510, 1 Al at 2.660, 2 Pd at 2.884", "bader_charge_e": -1.92}, {"element": "Al", "depth_ang": 0.13, "moved_outwards_ang": -0.3, "moved_sideways_ang": 0.01, "neighbours_ang": "3 Pd at 2.508, 1 Pd at 2.660, 2 Al at 2.749, 1 Al at 2.872", "bader_charge_e": 1.5}, {"element": "Al", "depth_ang": 0.98, "moved_outwards_ang": 0.07, "moved_sideways_ang": 0.06, "neighbours_ang": "2 Pd at 2.512, 1 Pd at 2.546, 1 Pd at 2.616, 1 Pd at 2.696, 2 Al at 2.749, 1 Al at 2.913, 2 Al at 3.031", "bader_charge_e": 1.76}, {"element": "Pd", "depth_ang": 1.06, "moved_outwards_ang": -0.01, "moved_sideways_ang": 0.03, "neighbours_ang": "2 Al at 2.508, 1 Al at 2.546, 1 Al at 2.584, 2 Al at 2.601, 1 Al at 2.616, 2 Pd at 2.884, 1 Pd at 2.956", "bader_charge_e": -2.37}, {"element": "Al", "depth_ang": 2.3, "moved_outwards_ang": -0.04, "moved_sideways_ang": 0.04, "neighbours_ang": "1 Pd at 2.430, 3 Pd at 2.548, 2 Pd at 2.601, 1 Al at 2.872, 1 Al at 3.003, 2 Al at 3.031, 2 Al at 3.044", "bader_charge_e": 1.85}], "structure": {"cell_ang": [[4.214, 0.0, 0.0], [0.0, 5.16, 0.0], [0.0, 0.0, 29.5]], "atoms_ang": ["Pd -2.107 -0.815 6.417", "Al -2.107 -3.319 6.548", "Pd 0.000 -4.315 7.476", "Al 0.000 -1.770 7.397", "Al 2.107 -0.039 8.719", "Pd 0.000 -0.818 9.919", "Al 0.000 -3.323 9.862", "Pd 2.107 -4.348 11.123", "Al 2.107 -1.838 11.124", "Al 4.214 0.014 12.328", "Pd 2.107 -0.811 13.549", "Al 2.107 -3.332 13.549", "Pd 4.214 -4.349 14.766", "Al 4.214 -1.828 14.766", "Al 6.321 0.000 15.982", "Pd 4.214 -0.816 17.209", "Al 4.214 -3.337 17.196", "Pd 6.321 -4.353 18.401", "Al 6.321 -1.826 18.402", "Al 8.428 0.013 19.658", "Pd 6.321 -0.844 20.855", "Al 6.321 -3.356 20.778", "Pd 8.428 -4.420 22.130", "Al 8.428 -1.895 21.952", "Al 10.535 0.351 23.207"]}}, "slab_in_the_wider_cell_r2SCAN": {"cell": "5.16 × 8.43 Å", "sort": "a reconstruction of the same cut", "work_function_eV": {"upper_face": 4.5, "lower_face": 4.32}, "outermost_atoms_of_the_upper_face": [{"element": "Al", "depth_ang": 0.0, "neighbours_ang": "1 Al at 2.574, 1 Al at 2.590, 2 Pd at 2.659, 1 Al at 2.743, 2 Al at 2.854", "bader_charge_e": 0.42}, {"element": "Al", "depth_ang": 0.09, "neighbours_ang": "1 Al at 2.574, 1 Al at 2.590, 1 Pd at 2.658, 2 Pd at 2.677, 2 Al at 2.801", "bader_charge_e": 0.76}, {"element": "Pd", "depth_ang": 1.34, "neighbours_ang": "2 Al at 2.530, 1 Al at 2.591, 1 Al at 2.646, 2 Al at 2.661, 1 Al at 2.677, 1 Pd at 2.907, 1 Pd at 3.030", "bader_charge_e": -2.26}, {"element": "Al", "depth_ang": 1.45, "neighbours_ang": "1 Pd at 2.527, 1 Pd at 2.560, 2 Pd at 2.645, 2 Al at 2.804, 1 Al at 2.854, 1 Al at 2.887, 1 Al at 2.961", "bader_charge_e": 1.42}, {"element": "Al", "depth_ang": 2.37, "neighbours_ang": "1 Pd at 2.569, 1 Pd at 2.595, 2 Pd at 2.663, 1 Pd at 2.770, 2 Al at 2.807, 1 Al at 2.967, 2 Al at 3.019", "bader_charge_e": 1.58}], "outermost_atoms_of_the_lower_face": [{"element": "Pd", "depth_ang": 0.0, "neighbours_ang": "1 Al at 2.429, 3 Al at 2.513, 1 Al at 2.656, 2 Pd at 2.891", "bader_charge_e": -1.91}, {"element": "Al", "depth_ang": 0.13, "neighbours_ang": "3 Pd at 2.512, 1 Pd at 2.656, 2 Al at 2.756, 1 Al at 2.865", "bader_charge_e": 1.49}, {"element": "Al", "depth_ang": 0.14, "neighbours_ang": "3 Pd at 2.510, 1 Pd at 2.656, 2 Al at 2.758, 1 Al at 2.866", "bader_charge_e": 1.49}, {"element": "Al", "depth_ang": 0.99, "neighbours_ang": "2 Pd at 2.514, 1 Pd at 2.549, 1 Pd at 2.614, 1 Pd at 2.698, 2 Al at 2.757, 1 Al at 2.912, 2 Al at 3.026", "bader_charge_e": 1.76}, {"element": "Pd", "depth_ang": 1.08, "neighbours_ang": "2 Al at 2.511, 1 Al at 2.549, 1 Al at 2.574, 2 Al at 2.594, 1 Al at 2.614, 2 Pd at 2.891, 1 Pd at 2.955", "bader_charge_e": -2.39}], "structure": {"cell_ang": [[0.0, 5.16, 0.0], [-8.428, 0.0, 0.0], [0.0, 0.0, 29.5]], "atoms_ang": ["Pd -2.108 -0.828 6.411", "Al -2.108 -3.335 6.544", "Pd -0.001 -4.325 7.483", "Al 0.001 -1.777 7.398", "Al 2.107 -0.046 8.710", "Pd 0.000 -0.830 9.924", "Al 0.000 -3.333 9.859", "Pd 2.107 -4.355 11.128", "Al 2.107 -1.846 11.124", "Al 4.215 0.000 12.330", "Pd 2.107 -0.811 13.549", "Al 2.107 -3.332 13.549", "Pd 4.214 -4.349 14.766", "Al 4.214 -1.828 14.766", "Al 6.321 0.000 15.982", "Pd 4.229 -0.813 17.209", "Al 4.235 -3.331 17.178", "Pd 6.321 -4.351 18.430", "Al 6.321 -1.843 18.524", "Al 8.391 0.028 19.664", "Pd 6.321 -0.851 20.932", "Al 6.321 -3.418 21.038", "Pd 8.591 -4.356 22.067", "Al 10.535 -3.136 23.410", "Al 10.535 -0.548 23.315", "Pd 2.107 -0.827 6.407", "Al 2.107 -3.334 6.541", "Pd 4.214 -4.325 7.483", "Al 4.212 -1.777 7.398", "Al 6.321 -0.049 8.712", "Pd 4.213 -0.830 9.924", "Al 4.213 -3.333 9.859", "Pd 6.321 -4.351 11.124", "Al 6.321 -1.845 11.125", "Al 8.427 0.000 12.330", "Pd 6.321 -0.811 13.549", "Al 6.321 -3.332 13.549", "Pd 8.428 -4.349 14.766", "Al 8.428 -1.828 14.766", "Al 10.535 0.000 15.982", "Pd 8.412 -0.813 17.209", "Al 8.406 -3.331 17.178", "Pd 10.535 -4.351 18.362", "Al 10.535 -1.841 18.323", "Al 12.678 0.028 19.664", "Pd 10.535 -0.849 20.674", "Al 10.535 -3.358 20.675", "Pd 12.479 -4.356 22.067", "Al 12.623 -1.836 21.963", "Al 16.875 -1.836 21.963"]}}, "run_times": ["r²SCAN relaxation of the crystal, in VASP (5 atoms): 465 s on 32 vCPUs (Intel Xeon).", "a search of cuts and their faces on the learned potential PET-MAD (25 atoms): 389 s on 16 vCPUs (Intel Xeon).", "r²SCAN relaxation of a slab, in VASP, 9 runs (25 to 50 atoms): 1,086 to 2,790 s each on 32 vCPUs (AMD EPYC).", "r²SCAN trial of moments, in VASP, 2 runs (25 to 50 atoms): 950 to 2,095 s each on 32 vCPUs (AMD EPYC, Intel Xeon).", "r²SCAN relaxation of a slab, from a shake, in VASP (25 atoms): 1,765 s on 32 vCPUs (AMD EPYC).", "r²SCAN single point of a slab, in VASP, 7 runs (25 to 50 atoms): 329 to 3,684 s each on 32 vCPUs (AMD EPYC, Intel Xeon).", "r²SCAN single point of the closed cell, in VASP (25 atoms): 459 s on 32 vCPUs (AMD EPYC).", "r²SCAN single point of a partly opened cut, in VASP, 10 runs (25 atoms): 358 to 645 s each on 32 vCPUs (AMD EPYC, Intel Xeon).", "PBEsol relaxation of the crystal, in VASP (5 atoms): 77 s on 32 vCPUs (Intel Xeon).", "PBEsol single point of the closed cell, in VASP (25 atoms): 263 s on 32 vCPUs (AMD EPYC).", "PBEsol single point of a slab, in VASP, 4 runs (25 to 50 atoms): 327 to 1,846 s each on 32 vCPUs (AMD EPYC, Intel Xeon).", "PBEsol single point of a partly opened cut, in VASP (25 atoms): 251 s on 32 vCPUs (AMD EPYC).", "RPBE relaxation of the crystal, in VASP (5 atoms): 69 s on 32 vCPUs (AMD EPYC).", "RPBE single point of the closed cell, in VASP (25 atoms): 246 s on 32 vCPUs (AMD EPYC).", "RPBE single point of a slab, in VASP, 4 runs (25 to 50 atoms): 391 to 2,609 s each on 32 vCPUs (AMD EPYC, Intel Xeon).", "RPBE single point of a partly opened cut, in VASP (25 atoms): 224 s on 32 vCPUs (AMD EPYC).", "r²SCAN+rVV10 single point of the closed cell, in VASP (25 atoms): 523 s on 32 vCPUs (AMD EPYC).", "r²SCAN+rVV10 single point of a slab, in VASP, 4 runs (25 to 50 atoms): 882 to 3,668 s each on 32 vCPUs (AMD EPYC).", "r²SCAN+rVV10 single point of a partly opened cut, in VASP (25 atoms): 424 s on 32 vCPUs (AMD EPYC).", "a search of faces in a wider cell on the learned potential PET-MAD, 7 runs (50 atoms): 551 to 2,048 s each on 16 vCPUs (AMD EPYC, Intel Xeon).", "r²SCAN phonons and stiffness of the unstrained crystal, in VASP (30 atoms): 3,166 s on 32 vCPUs (AMD EPYC)."]}